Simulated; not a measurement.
{"series": "CH3C(N)NC*, on the clean faces of conductors", "what_changes": "the face", "about": "These values are gathered from the members' own records, and the series may have further members that aren't given here. A pair of members is compared in the methods that have both. The methods disagree on it if two put it in opposite orders, each by more than any stated margin, and it's otherwise too close to tell if one is within that margin. Signs are counted likewise. A percentage is null where the mean size is within the margin. Agreement between methods doesn't show that they're right.", "quantities": [{"quantity": "the energy of 3 CH4(g) + 2 NH3(g) → CH3C(N)NC* + 7.5 H2(g), in eV", "methods_and_checks": ["Plane-wave PAW DFT. rev-vdW-DF2 made the structures and vibrations, from starts that learned potentials proposed, and r²SCAN+rVV10, optB88-vdW and RPBE are single points on those structures. optB88-vdW is close kin to rev-vdW-DF2, so their agreement shows little, and RPBE has no dispersion, so it binds large fragments too weakly. A star marks what is adsorbed. Each fragment is alone in its cell on a clean face, where a film that grows is crowded and rough. Energies are electronic, with no zero-point energy unless they say so. Against 9 binding energies of H, O and small molecules on Ru, Rh and Ir, derived from measurements, the mean absolute error was 0.33 eV (29% of the mean size) in rev-vdW-DF2, 0.49 (43%) in r²SCAN+rVV10, 0.33 (29%) in optB88-vdW and 0.29 (25%) in RPBE. In rev-vdW-DF2, all of them were too strong. RPBE's error is mostly that of NH₃ and two alkanes, which it binds too weakly or not at all. In rev-vdW-DF2, 7 differences between them of over 0.2 eV (0.61 on average) were 25% off, and 100% had the right sign. So rev-vdW-DF2 missed our pass mark (0.2 eV and 25%, with differences under 50% off and 85% right in sign). Trends between faces are barely tested. No measured case had a halogen, a precursor or a large ligand, or was on Mo or a compound."], "members": [{"member": "CoAl(110)", "note": "It has a moment, but r²SCAN+rVV10 would make the whole slab a magnet. So that method ran without spin, and its energy includes rev-vdW-DF2's change with spin, of -0.01 eV. It had the program's warning on its electronic state: unconfirmed state.", "rev-vdW-DF2": 3.23, "r²SCAN+rVV10": 3.71, "optB88-vdW": 3.2, "RPBE": 4.71}, {"member": "Ir(111)", "rev-vdW-DF2": 3.94, "r²SCAN+rVV10": 4.42, "optB88-vdW": 3.96, "RPBE": 5.54}, {"member": "RuAl(110)", "rev-vdW-DF2": 3.26, "r²SCAN+rVV10": 3.75, "optB88-vdW": 3.22, "RPBE": 4.84}], "agreement": {"margin": 0.05, "all methods but RPBE": {"on_each_member's_sign": {"agree": 3, "disagree": 0}, "on_each_pair's_order": {"agree": 2, "disagree": 0, "too_close_to_tell": 1}}, "all methods": {"on_each_member's_sign": {"agree": 3, "disagree": 0}, "on_each_pair's_order": {"agree": 2, "disagree": 0, "too_close_to_tell": 1}}, "r²SCAN+rVV10 against rev-vdW-DF2": {"on_each_member's_sign": {"agree": 3, "disagree": 0}, "on_each_pair's_order": {"agree": 2, "disagree": 0, "too_close_to_tell": 1}, "mean_difference": 0.483, "mean_absolute_difference_as_percent_of_the_mean_size": 13.9, "mean_absolute_difference_in_changes_between_members_as_percent_of_their_mean_size": 1.4}, "optB88-vdW against rev-vdW-DF2": {"on_each_member's_sign": {"agree": 3, "disagree": 0}, "on_each_pair's_order": {"agree": 2, "disagree": 0, "too_close_to_tell": 1}, "mean_difference": -0.0167, "mean_absolute_difference_as_percent_of_the_mean_size": 0.9, "mean_absolute_difference_in_changes_between_members_as_percent_of_their_mean_size": 8.5}, "RPBE against rev-vdW-DF2": {"on_each_member's_sign": {"agree": 3, "disagree": 0}, "on_each_pair's_order": {"agree": 2, "disagree": 0, "too_close_to_tell": 1}, "mean_difference": 1.55, "mean_absolute_difference_as_percent_of_the_mean_size": 44.7, "mean_absolute_difference_in_changes_between_members_as_percent_of_their_mean_size": 16.9}}}]}